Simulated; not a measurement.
{"formula": "SrCd2Sb2", "space_group": "P-3m1", "property": "an insulator's quasiparticle gap, as photoemission measures it", "method": {"name": "G₀W₀, starting from the crystal as relaxed in r²SCAN+rVV10", "program": "dft", "settings": {"start": "HSE06"}, "as_run": ["G₀W₀ from HSE06, by the DFT code, on the structure that r²SCAN+rVV10 relaxed in the DFT code, with the screening's full dependence on frequency and without spin–orbit coupling or phonons."], "by_quantity": ["band gap, least direct gap: G₀W₀ from HSE06"], "in_general": "One step of many-body perturbation theory corrects a starting functional's band edges for screened exchange and correlation. Excitons, phonons and spin–orbit coupling, which usually lower absorption edges, are left out. Started from r²SCAN it averaged 0.1 eV above 24 simple solids' measured gaps, and started from HSE06 0.3, scattering by 0.2. From r²SCAN, shallow filled d levels left gaps too narrow, by 1.4 eV in CuCl and 0.5 in ZnO, probably partly because our basis is incomplete. The DFT code calculates the quasiparticle levels. Our own scripts extrapolate them in plane waves and k-points, interpolate the corrections onto the crystal's denser bands, and for heavy atoms may estimate spin–orbit coupling from its effect in r²SCAN."}, "notes": ["G₀W₀ from HSE06, by the DFT code, on the structure that r²SCAN+rVV10 relaxed in the DFT code, with the screening's full dependence on frequency and without spin–orbit coupling or phonons."], "caution": "Some of these results are doubtful; see the notes after them.", "structure": {"cell": {"a": 4.723, "c": 7.816}, "sites": [["Sr", "1a", 0, 0, 0], ["Cd", "2d", "1/3", "2/3", 0.3691], ["Sb", "2d", "1/3", "2/3", 0.7496]], "relaxed_in": "r²SCAN+rVV10", "starting_structure": "a measured one from the Crystallography Open Database"}, "values": {"band_gap_by_G₀W₀_from_HSE06_in_eV": 0.76, "least_direct_gap_by_G₀W₀_from_HSE06_in_eV": 0.81, "excess_of_the_least_direct_gap_over_the_band_gap_by_G₀W₀_from_HSE06_in_eV": 0.04}, "notes_on_the_results": {"notes": ["Band gap by G₀W₀: 0.76 eV, indirect, from Γ to a point near k = (0, 0, 0.18). At their nearest, the two edges' k-points lie 0.15 Å⁻¹ apart. The least direct gap is 0.81 eV, at Γ. Here k is in the reciprocal axes of the conventional cell.", "In HSE06, G₀W₀'s two edge states lie 0.64 eV apart. With bare exact exchange in place of HSE06's exchange and correlation they would lie 4.8 eV apart, so screening takes back 4.1 eV. The quasiparticles' weights Z are 0.78 at the top and 0.79 at the bottom.", "Convergence: 108 k-points, with the screening and the empty bands cut off at 100 eV, give an unconverged 0.78 eV. Extrapolating the mesh, from 64 and 108 points, changes that by 0.00 eV. Extrapolating the basis, by runs with harder PAW files and cutoffs of up to 260 eV on a coarser mesh, and by a remainder that is fitted to higher cutoffs in small cells, changes it by −0.02 eV. An edge lies between the mesh's points, where the correction is interpolated. The numerical error is about ±0.07 eV, mostly from the basis.", "Spin–orbit coupling narrows r²SCAN's gap by 0.21 eV."], "on_the_method": {"caveats": ["An edge lies between the mesh's points, where the correction is interpolated. The numerical error is about ±0.07 eV, mostly from the basis."], "uncertainty_of_the_calculation": {"band gap": "0.07 eV"}}}, "run_times": {"this_calculation": ["G₀W₀@HSE06 quasiparticle energies with their ground state, 5 runs (5 atoms): from 8 s (4 k-points, 415 bands, 105 eV screening cutoff) to 27 s (108 k-points, 383 bands, 100 eV screening cutoff) on 16 vCPUs (AMD EPYC), summing to 69 s.", "G₀W₀@HSE06 quasiparticle energies with their ground state (5 atoms, 4 k-points, 383 bands, 100 eV screening cutoff): 14 s on 4 vCPUs (Intel Xeon).", "r²SCAN+rVV10 single point with band energies (5 atoms, 196 k-points, bands at 25 k-points): 13 s on 4 vCPUs (Intel Xeon).", "r²SCAN single point, 2 runs (5 atoms): 5 s (75 k-points) and 6 s (288 k-points) on 4 vCPUs (AMD EPYC).", "r²SCAN single point with band energies, 7 runs (5 atoms): from 6 s (196 k-points, bands at 18 k-points) to 13 s (196 k-points, bands at 117 k-points) on 4 vCPUs, summing to 56 s.", "r²SCAN+SOC single point with band energies (5 atoms, 144 k-points, with a search for the band edges over many further k-points): 14 s on 16 vCPUs (Intel Xeon).", "r²SCAN+SOC single point with band energies (5 atoms, 144 k-points, bands at 8 k-points): 21 s on 4 vCPUs (Intel Xeon).", "Together these used 30 vCPU-minutes."]}}